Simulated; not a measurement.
{"property": "adsorption energy", "adsorbate": "AlMe2(OiPr)", "adsorbate_name": "isopropoxodimethylaluminium", "adsorbate_formula": "C5H13AlO", "surface": "bare wurtzite ZnO(10-10)", "series": ["Adsorption of compounds of Al on bare wurtzite ZnO(10-10), changing the ligands", "Adsorption of AlMe2(OiPr) on the bare nonpolar faces of hexagonal semiconductors, changing the compound", "Adsorption of AlMe2(OiPr) on bare oxides, changing the oxide", "Adsorption of AlMe2(OiPr) on wurtzite ZnO(10-10), changing how the surface is ended"], "definition": "The energy of the slab with one adsorbate, less those of the relaxed clean slab and the free adsorbate, so that a negative one means binding. It has no zero-point, thermal or spin–orbit term.", "method": "Plane-wave PAW DFT, with a dipole correction and Gaussian smearing of 0.01 eV, extrapolated to none. r²SCAN+rVV10 relaxed the slabs at a cutoff of 570 eV with the Γ point. rev-vdW-DF2, RPBE-D3, HSE06-D3 and ωB97M-V are self-consistent single points on those structures, at 510 eV (570 for ωB97M-V). D3 is the dftd3 library's, with zero damping for RPBE and Becke–Johnson damping for HSE06. The free adsorbate is in a box, at Γ, relaxed from a conformer that the learned potential OrbMol chose. The DFT code's cutoffs are the middle of a smooth edge, and its single points have its search for lower electronic states. The slab's runs have no spin, and that with the adsorbate was tested for a magnetic state.", "slab": "The slab was cut from the bulk crystal, with 4 bilayers, of which the lowest 2 are held. Its back is bare and relaxed. Its cell has 64 Zn and 64 O, and one adsorbate on one side, which is 0.75 per nm².", "search": "The learned potential PET-MAD with D3 and another learned potential proposed poses from 240 starts and 48 further moves. DFT took a few steps in 10 trials, and went on to relax 5. The search was for the whole molecule, and didn't look for its reactions, whose products may lie much lower. Starts were put in contact, so a barrier may lie between the gas and a structure here.", "known_errors": "Against 25 measured energies of small molecules on bare MgO, TiO₂ and ZnO, r²SCAN+rVV10 passed our check. It missed them by 0.12 eV on average (20% of their mean), always binding too strongly, and changes between like cases by 0.08 eV (23%). The other methods' errors in the energies were 9% in rev-vdW-DF2, 17% in RPBE-D3, 24% in HSE06-D3 and 19% in ωB97M-V. None of those adsorbates had Al, so this case counts as unchecked. In 76 adsorptions of molecules on silicon and, less often, its oxide and nitride, mostly weak ones, the mean differences from our values corrected to CCSD(T) were 8% (0.05 eV) for r²SCAN+rVV10, 10% for rev-vdW-DF2, 12% for ωB97M-V, 15% for RPBE-D3 and 17% for HSE06-D3. In 70 random cases, two searches that were at least as thorough as this one differed by over 0.05 eV in five (by up to 1.2 eV, or about 50%), and in a sixth only one of them found a minimum with the molecule whole. So a lower structure is missed in a few per cent or more. In 25 cases, 1.3 to 2 times the area moved the energy by 0.02 eV on average (1%), and 0.19 at most. In 27 cases on nine crystalline faces, a slab half as thick again moved it by 0.01 eV on average (1%) and 0.08 at most, but on rutile TiO₂(110) the thickness moved it by up to 0.3 eV (12%).", "notes": ["The energies count from a single molecule, but its vapour can be largely dimers or larger clusters, from which it would bind less strongly."], "adsorption_energy_eV": {"r²SCAN+rVV10": -3.25, "rev-vdW-DF2": -2.8, "RPBE-D3": -3.01, "HSE06-D3": -3.31, "ωB97M-V": -3.29}, "agreement": "The 5 functionals agree on the sign. They span 0.51 eV, or 16% of r²SCAN+rVV10's value.", "log10_of_the_desorption_rate_per_s": {"about": "Only an estimate, which takes the binding energy for the barrier. Its prefactor of 1e16 per second is assumed, and could be off by two or three powers of ten. Each 0.1 eV of error in the energy is about another, and r²SCAN+rVV10 mostly binds too strongly, so the true rate is probably higher, and may lie outside the range. A reaction may come first.", "150 °C": {"r²SCAN+rVV10": -23, "range_over_the_functionals": [-23, -17]}, "300 °C": {"r²SCAN+rVV10": -13, "range_over_the_functionals": [-13, -9]}}, "in_r²SCAN+rVV10": {"geometry": {"about": "A bond here is a distance within 0.4 Å of the sum of two covalent radii, or 0.3 Å with H.", "binding": "Its Al is bonded to 1 O of the surface; its O is bonded to 1 Zn of the surface.", "bonds_to_the_surface": {"adsorbate Al (which had bonds to 2 C and 1 O) to surface O (which had bonds to 3 Zn)": {"ang": [1.83], "bond_index_ICOBI": [0.57]}, "adsorbate O (which had bonds to 1 C and 1 Al) to surface Zn (which had bonds to 3 O)": {"ang": [1.97], "bond_index_ICOBI": [0.23]}}, "height_of_its_lowest_O_over_the_outermost_O_ang": 1.71, "its_most_changed_bonds_free_and_adsorbed_ang": {"Al–O": [[1.698, 1.821]], "C–O": [[1.416, 1.446]], "Al–C": [[1.949, 1.975], [1.94, 1.964]]}, "largest_move_in_the_slab_but_for_H_ang": {"Zn": 0.45}, "shortest_distance_to_its_periodic_images_ang": 4.53}, "parts_of_the_energy_eV": {"straining_the_slab": 0.55, "straining_the_adsorbate": 0.92, "between_its_periodic_images_without_the_slab": -0.01, "joining_the_two_in_those_shapes": -4.71}, "rVV10's_term_within_the_whole_eV": -0.54, "bader_charges_e": {"net_on_the_adsorbate's_atoms": 0.11, "at_its_closest_bonds_before_and_after": {"adsorbate Al (which had bonds to 2 C and 1 O)": [2.4, 2.47], "surface O (which had bonds to 3 Zn)": [-1.24, -1.43], "adsorbate O (which had bonds to 1 C and 1 Al)": [-1.43, -1.34], "surface Zn (which had bonds to 3 O)": [1.25, 1.31]}}, "dipole_of_the_free_adsorbate_debye": 0.88, "shift_of_the_vacuum_level_on_adsorption_eV": -0.11, "other_relaxed_structures": [{"binding": "Its Al is bonded to 1 O and 1 Zn of the surface; its O is bonded to 1 Zn of the surface; 1 of its C is bonded to 1 Zn of the surface.", "closest_bonds": ["adsorbate Al (which had bonds to 2 C and 1 O) to surface O (which had bonds to 3 Zn), 1.79 Å", "adsorbate Al (which had bonds to 2 C and 1 O) to surface Zn (which had bonds to 3 O), 2.52 Å"], "energy_from_the_same_zero_eV": -3.02}], "structure": {"about": "In Å, from the slab's nearest atom, with z along the outward normal.", "cell_ang": [[12.903, 0.0, 0.0], [0.0, 10.392, 0.0], [0.0, 0.0, 33.0]], "adsorbate": ["Al 0.02 0.37 1.80", "C -1.69 -0.04 2.67", "H -1.93 -1.11 2.62", "H -2.55 0.49 2.27", "H -1.61 0.19 3.74", "C 1.56 -0.59 2.56", "H 1.56 -1.64 2.24", "H 1.52 -0.64 3.66", "H 2.53 -0.18 2.28", "C -0.39 3.91 3.21", "C 0.65 2.87 2.86", "C 2.04 3.46 2.67", "O 0.26 2.17 1.66", "H -0.13 4.43 4.13", "H -1.37 3.45 3.34", "H -0.45 4.66 2.41", "H 0.70 2.12 3.67", "H 2.74 2.67 2.36", "H 2.02 4.25 1.91", "H 2.41 3.90 3.59"], "nearest_atoms_of_the_slab": ["O 0.00 0.00 0.00", "Zn 0.05 3.28 0.04", "O 3.23 0.03 -0.09", "O -3.21 0.01 -0.11", "O 3.25 5.22 -0.06", "O 0.03 5.17 -0.04", "Zn 3.23 3.39 -0.37", "O 1.61 2.61 -1.02", "Zn 0.03 -1.87 -0.39", "Zn 3.25 -1.80 -0.36", "Zn 1.66 0.67 -0.93", "Zn 1.62 5.78 -0.88", "Zn -1.64 0.67 -0.94", "O -1.54 2.60 -0.97", "Zn -3.21 -1.81 -0.38", "O 1.64 -2.62 -1.00", "Zn -1.56 5.77 -0.86", "O -3.20 5.21 -0.04", "Zn -4.83 0.63 -0.88"]}}, "orbital_levels_from_the_vacuum_eV": {"about": "A thin slab's edges differ from a thick crystal's, and may be those of either face. An empty level within 1.2 eV of the vacuum is left out.", "r²SCAN+rVV10": {"clean_slab_over_the_whole_zone": {"highest_filled": -5.9, "lowest_empty": -4.64}, "free_adsorbate": {"highest_filled": -6.43}, "with_the_adsorbate_on_the_mesh": {"highest_filled": -5.8, "lowest_empty": -4.51, "shares_of_those_on_the_adsorbate": [0.01, 0.02]}}, "HSE06": {"clean_slab_over_the_whole_zone": {"highest_filled": -6.7, "lowest_empty": -4.16}, "free_adsorbate": {"highest_filled": -7.13}, "with_the_adsorbate_on_the_mesh": {"highest_filled": -6.49, "lowest_empty": -4.09, "shares_of_those_on_the_adsorbate": [0.94, 0.01]}}}, "runs_below": "They are those on the slab with its adsorbate, and any that ran out of memory. The references' had like inputs, and are left out with their warnings. The first steps were stopped after six on purpose, which the DFT code can call a failure.", "run_times": ["run in the DFT code that needed more memory, 5 runs: 39 to 942 s each on 8 vCPUs (AMD EPYC, Intel Xeon).", "relaxations with a learned potential, and not DFT (148 atoms): 24 s on one shared H100.", "search for poses with the learned potential PET-MAD-S 1.6.0 and D3 (148 atoms): 1,717 s on 16 vCPUs (Intel Xeon).", "r²SCAN+rVV10 first steps from several poses in the DFT code, 3 runs (148 atoms): 446 to 752 s each on 8 vCPUs (AMD EPYC, Intel Xeon).", "r²SCAN+rVV10 relaxation, 4 runs (148 atoms): 47 to 874 s each on 8 vCPUs (AMD EPYC, Intel Xeon).", "r²SCAN+rVV10 single point, 3 runs (148 atoms): 124 to 154 s each on 16 vCPUs (AMD EPYC).", "rev-vdW-DF2 and RPBE single points (148 atoms): 85 s on 8 vCPUs (Intel Xeon).", "HSE06 single point (148 atoms): 2,669 s on 8 vCPUs (Intel Xeon).", "ωB97M-V single point (148 atoms): 765 s on 16 vCPUs (AMD EPYC)."]}